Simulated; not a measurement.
{"material": "amorphous Mg₀.₆Hf₀.₄O₁.₄ on monolayer WS₂", "family": "amorphous insulators on monolayer channels", "design": {"channel": "WS2", "host": "Mg", "guest": "Hf", "share": 0.4, "nitrogen": 0}, "what": "one periodic stack of amorphous Mg₀.₆Hf₀.₄O₁.₄ and monolayer WS₂, with two interfaces", "formula": "Hf21Mg31W12H8O77S24", "method": "A stack is periodic, with one perfect trigonal prismatic sheet of 12 formula units between the two faces of a film of the insulator. The film was melted and quenched alone by the learned potential PET-MAD, with every mass set to 25 u, and four hydrogens on each face, which extra anions balance (two H₂O in an oxide). Restraints kept it within 21 Å, the anions apart, and each hydrogen on an anion near its face. That potential, with D3's dispersion, laid the sheet on the film and set the stack's height. Then r²SCAN+rVV10 relaxed its atoms for up to about eight steps at Γ, and r²SCAN at one other k-point lined up the sheet and the film's middle by the potentials at their atoms. The insulator's edges are medians over 6 cells of the glass alone, which PET-MAD quenched and r²SCAN relaxed. They are from PBE0 with 1/ε∞ of exact exchange, in one snapshot of PET-MAD's zero-point and 300 K vibrations. The sheet is cut from the 2H crystal, as r²SCAN+rVV10 relaxes that. Its edges are the free sheet's in HSE06, each moved as spin–orbit coupling moves r²SCAN's. The code is our DFT code, but for the crystal, the spin–orbit shifts and the glass's ε∞, which are VASP's.", "check_against_measurements": {"summary": "This method failed its check, against 20 barriers for holes by photoemission on MoS₂ and WS₂ of one or more layers. A change of insulator was 1.31 eV off (root mean square), where 0.5 was allowed and predicting no change gives 1.28. The values were 1.0 eV off, and the worst, one each of TiO₂ and ZnO, 2.5 eV. Three changes of channel on silica were 0.95 eV off, against 0.57. Six conduction edges by internal photoemission were from 0.4 eV too low to 1.4 eV too high. These figures are from before hydrogen was tethered to the anions in the melt. The channel's gap, which the barrier for electrons subtracts, is unchecked, as are the density, the permittivity and the bonds.", "properties": {}}, "caveats": ["The barriers rest on the dipoles of the film's faces, which the potential and the assumed amount of hydrogen set, and the standard errors leave that out. The potential feels no long-range field, and nothing keeps a film unpolarised. So a stack's barriers are for the film's middle, between faces whose own can differ by 2 eV. An insulator that is grown on a sheet may meet it quite differently, and its screening of the sheet's gap isn't included.", "A stack has a gap if r²SCAN gives it over 0.3 eV at its one k-point. The others are averaged in, and the mean is unsound if they are the majority.", "By our own rule, a cell is partly crystallised if its cations' strongest Bragg peak is over half a perfect crystal's. Glassy ones have 0.15 to 0.4 of it, and some lie between.", "The hybrid's gaps of these glasses can miss those of real films by about 2 eV either way. Silica's is 9.9 eV against a measured 8.9 (Afanas'ev and Stesmans, 2000).", "The quick quench leaves defects in some films, such as molecules of water, or silicon with under four anions."], "this_stack": {"electron_barrier_ev": 3.051, "hole_barrier_ev": 1.072, "r2scan_gap_at_one_k_point_ev": 2.074}, "mean_of_all_stacks": {"electron_barrier_ev": 2.635, "hole_barrier_ev": 1.485, "percent_with_a_gap": 100.0}, "partly_crystallised": false, "strongest_bragg_peak_of_the_cations": 0.242, "closest_pair_across_without_hydrogen": {"atoms": "S–Mg", "angstrom": 2.94}, "hydrogens_on_no_anion": 0, "oxygens_with_two_or_more_hydrogens": 0, "quench_ps": 15.3, "structure_from_learned_potential": {"lattice_angstrom": [[10.97, 0.0, 0.0], [-5.485, 9.5, 0.0], [0.0, 0.0, 24.013]], "sites_fractional": [["W", 0.18, 0.6492, 0.057], ["S", 0.8477, 0.3172, 0.9926], ["S", 0.8474, 0.3164, 0.1229], ["W", 0.3477, 0.9836, 0.057], ["S", 0.0127, 0.65, 0.9927], ["S", 0.0145, 0.6496, 0.123], ["W", 0.1796, 0.1492, 0.058], ["S", 0.8475, 0.816, 0.9939], ["S", 0.8474, 0.8157, 0.1236], ["W", 0.3469, 0.4838, 0.0571], ["S", 0.0139, 0.1489, 0.9928], ["S", 0.0153, 0.1513, 0.1235], ["W", 0.5142, 0.8158, 0.0572], ["S", 0.1802, 0.4827, 0.992], ["S", 0.1813, 0.4841, 0.1223], ["W", 0.5148, 0.3159, 0.0573], ["S", 0.1797, 0.9827, 0.9933], ["S", 0.1816, 0.9837, 0.1229], ["W", 0.6805, 0.649, 0.0582], ["S", 0.3468, 0.3164, 0.9931], ["S", 0.3481, 0.3165, 0.1215], ["W", 0.849, 0.9835, 0.0589], ["S", 0.5154, 0.649, 0.9921], ["S", 0.5132, 0.6494, 0.1224], ["W", 0.6813, 0.1501, 0.0575], ["S", 0.3476, 0.8162, 0.992], ["S", 0.3469, 0.8169, 0.1211], ["W", 0.8473, 0.483, 0.058], ["S", 0.515, 0.149, 0.9915], ["S", 0.5142, 0.1494, 0.1221], ["W", 0.0142, 0.8161, 0.0585], ["S", 0.6809, 0.4829, 0.9936], ["S", 0.6802, 0.4824, 0.1231], ["W", 0.0144, 0.3163, 0.0576], ["S", 0.6843, 0.9837, 0.9941], ["S", 0.6794, 0.9828, 0.1228], ["O", 0.4996, 0.4376, 0.8055], ["O", 0.2447, 0.1299, 0.3629], ["Mg", 0.2702, 0.6952, 0.5248], ["O", 0.6674, 0.2428, 0.3983], ["O", 0.8215, 0.9732, 0.636], ["Mg", 0.9617, 0.6839, 0.7258], ["O", 0.1823, 0.5066, 0.5532], ["O", 0.9757, 0.1202, 0.3935], ["Mg", 0.189, 0.9846, 0.8321], ["Mg", 0.3039, 0.2891, 0.8139], ["Mg", 0.6143, 0.1467, 0.7595], ["Mg", 0.8605, 0.795, 0.4928], ["Mg", 0.6768, 0.2596, 0.5515], ["O", 0.8143, 0.6142, 0.4441], ["Hf", 0.9344, 0.7482, 0.3769], ["Hf", 0.5934, 0.4984, 0.7318], ["O", 0.3342, 0.1693, 0.8746], ["Mg", 0.3628, 0.5773, 0.2889], ["Hf", 1.0, 0.3072, 0.7805], ["Mg", 0.4958, 0.9809, 0.4665], ["O", 0.5767, 0.9518, 0.6499], ["O", 0.3056, 0.3058, 0.4594], ["O", 0.5498, 0.3976, 0.4069], ["Mg", 0.361, 0.179, 0.5141], ["O", 0.8256, 0.5387, 0.3387], ["Mg", 0.5231, 0.3745, 0.6086], ["O", 0.0487, 0.1354, 0.274], ["Mg", 0.4736, 0.0887, 0.8744], ["O", 0.3006, 0.7192, 0.7521], ["O", 0.7155, 0.5291, 0.6528], ["Mg", 0.0678, 0.3287, 0.406], ["O", 0.6047, 0.9473, 0.7694], ["Hf", 0.1928, 0.333, 0.5229], ["Mg", 0.3495, 0.5716, 0.7583], ["Mg", 0.4184, 0.8168, 0.8202], ["Mg", 0.977, 0.3872, 0.5452], ["O", 0.8164, 0.2319, 0.7194], ["O", 0.2413, 0.5016, 0.4388], ["O", 0.4057, 0.7342, 0.3505], ["O", 0.0675, 0.2444, 0.597], ["Hf", 0.7961, 0.38, 0.6725], ["Hf", 0.4569, 0.0421, 0.6416], ["O", 0.9582, 0.8533, 0.566], ["O", 0.6483, 0.9768, 0.423], ["Hf", 0.788, 0.722, 0.6149], ["O", 0.5601, 0.6682, 0.7369], ["O", 0.2415, 0.3899, 0.3448], ["O", 0.3203, 0.4163, 0.2401], ["O", 0.599, 0.2473, 0.6309], ["O", 0.8488, 0.3009, 0.6069], ["O", 0.337, 0.0598, 0.5818], ["O", 0.6085, 0.7276, 0.6319], ["O", 0.4537, 0.7528, 0.5551], ["O", 0.6686, 0.3554, 0.7416], ["O", 0.0294, 0.8914, 0.4422], ["Hf", 0.0418, 0.9986, 0.7224], ["O", 0.5989, 0.0532, 0.5391], ["O", 0.2046, 0.3974, 0.7964], ["O", 0.9645, 0.8088, 0.6677], ["O", 0.4903, 0.0449, 0.3293], ["Mg", 0.1922, 0.868, 0.4596], ["Mg", 0.5793, 0.5962, 0.8599], ["O", 0.0877, 0.857, 0.7638], ["Hf", 0.2212, 0.6481, 0.3915], ["O", 0.3393, 0.9385, 0.8279], ["Hf", 0.4008, 0.4657, 0.4055], ["O", 0.7953, 0.6132, 0.7724], ["O", 0.7104, 0.6453, 0.543], ["O", 0.3255, 0.7891, 0.4521], ["Mg", 0.2814, 0.8885, 0.7469], ["O", 0.8361, 0.9327, 0.752], ["Hf", 0.6024, 0.7858, 0.3887], ["Hf", 0.2496, 0.2479, 0.2967], ["O", 0.9966, 0.4601, 0.3943], ["Mg", 0.6225, 0.4786, 0.3286], ["O", 0.0251, 0.8821, 0.8771], ["O", 0.9884, 0.5436, 0.6868], ["O", 0.6931, 0.9414, 0.3145], ["O", 0.6398, 0.2215, 0.8369], ["Mg", 0.1956, 0.6399, 0.6819], ["O", 0.1178, 0.7519, 0.3849], ["Mg", 0.9478, 0.4626, 0.3144], ["O", 0.3522, 0.3933, 0.5838], ["Hf", 0.145, 0.8957, 0.601], ["O", 0.7988, 0.8326, 0.3906], ["O", 0.5509, 0.3347, 0.5305], ["O", 0.1528, 0.0791, 0.651], ["O", 0.0493, 0.2156, 0.7101], ["O", 0.1486, 0.1206, 0.5209], ["O", 0.5761, 0.9492, 0.8765], ["O", 0.8553, 0.2571, 0.3052], ["O", 0.5322, 0.5943, 0.3367], ["O", 0.42, 0.6409, 0.8461], ["O", 0.4022, 0.7396, 0.2405], ["O", 0.7382, 0.5489, 0.8779], ["Hf", 0.8106, 0.4315, 0.4252], ["O", 0.1612, 0.7891, 0.5376], ["Mg", 0.399, 0.5906, 0.604], ["Hf", 0.66, 0.8627, 0.7024], ["O", 0.1524, 0.5754, 0.3009], ["O", 0.9999, 0.2637, 0.4858], ["Mg", 0.8412, 0.0761, 0.4592], ["O", 0.8304, 0.3897, 0.5014], ["O", 0.1818, 0.1178, 0.7771], ["O", 0.372, 0.0652, 0.4494], ["O", 0.25, 0.8393, 0.6561], ["Mg", 0.4885, 0.8886, 0.2931], ["O", 0.4606, 0.2966, 0.3039], ["O", 0.4371, 0.0659, 0.7193], ["Mg", 0.6899, 0.1111, 0.3513], ["O", 0.2732, 0.5107, 0.673], ["O", 0.9396, 0.4404, 0.81], ["Mg", 0.9034, 0.1828, 0.6527], ["Hf", 0.9012, 0.9952, 0.3241], ["Hf", 0.7546, 0.4248, 0.8222], ["Mg", 0.9823, 0.0437, 0.5708], ["O", 0.9156, 0.1555, 0.8347], ["Mg", 0.1354, 0.0964, 0.4346], ["Mg", 0.6204, 0.5077, 0.4859], ["O", 0.7264, 0.7959, 0.8581], ["O", 0.4259, 0.3649, 0.6851], ["Hf", 0.6395, 0.9089, 0.5723], ["Hf", 0.4525, 0.1757, 0.3736], ["Hf", 0.2248, 0.3033, 0.658], ["O", 0.5383, 0.6359, 0.4481], ["Mg", 0.8626, 0.7345, 0.8418], ["O", 0.9545, 0.854, 0.3076], ["O", 0.8034, 0.9483, 0.5202], ["Hf", 0.7496, 0.9679, 0.827], ["H", 0.3572, 0.4197, 0.2035], ["H", 0.1921, 0.6491, 0.2732], ["H", 0.4093, 0.7435, 0.2008], ["H", 0.8995, 0.2292, 0.2772], ["H", 0.0079, 0.9091, 0.9128], ["H", 0.3277, 0.57, 0.8585], ["H", 0.5731, 0.9067, 0.9119], ["H", 0.3144, 0.1884, 0.9116]]}, "structure_after_r2scan": {"lattice_angstrom": [[10.97, 0.0, 0.0], [-5.485, 9.5, 0.0], [0.0, 0.0, 24.013]], "sites_fractional": [["W", 0.1459, 0.5709, 0.0577], ["S", 0.8141, 0.2384, 0.9931], ["S", 0.814, 0.2391, 0.1241], ["W", 0.3134, 0.9055, 0.0587], ["S", 0.9791, 0.5719, 0.9925], ["S", 0.9804, 0.5712, 0.1236], ["W", 0.1462, 0.0707, 0.0601], ["S", 0.8146, 0.7391, 0.9934], ["S", 0.8146, 0.7378, 0.1246], ["W", 0.3131, 0.4063, 0.0596], ["S", 0.9807, 0.0712, 0.9941], ["S", 0.98, 0.0723, 0.1251], ["W", 0.48, 0.7387, 0.0586], ["S", 0.147, 0.4042, 0.993], ["S", 0.146, 0.4061, 0.1244], ["W", 0.4813, 0.2396, 0.0599], ["S", 0.1481, 0.9062, 0.994], ["S", 0.1472, 0.9041, 0.1249], ["W", 0.6485, 0.5721, 0.0586], ["S", 0.3127, 0.2391, 0.9962], ["S", 0.3136, 0.2391, 0.1252], ["W", 0.8147, 0.9046, 0.0597], ["S", 0.4808, 0.5717, 0.9934], ["S", 0.4824, 0.5736, 0.1237], ["W", 0.6478, 0.0726, 0.0589], ["S", 0.3139, 0.7392, 0.9927], ["S", 0.3105, 0.737, 0.1226], ["W", 0.8132, 0.405, 0.0583], ["S", 0.4808, 0.0738, 0.9936], ["S", 0.4806, 0.0714, 0.1244], ["W", 0.9809, 0.7387, 0.0587], ["S", 0.646, 0.4046, 0.9932], ["S", 0.6484, 0.4062, 0.1246], ["W", 0.9805, 0.2387, 0.0589], ["S", 0.649, 0.9049, 0.9949], ["S", 0.6471, 0.9056, 0.1244], ["O", 0.513, 0.4572, 0.8059], ["O", 0.2527, 0.1529, 0.3628], ["Mg", 0.2771, 0.7159, 0.525], ["O", 0.6754, 0.2616, 0.3973], ["O", 0.8273, 0.9925, 0.6351], ["Mg", 0.9669, 0.7046, 0.7264], ["O", 0.1895, 0.5262, 0.5526], ["O", 0.9821, 0.1394, 0.3924], ["Mg", 0.1967, 0.0044, 0.8325], ["Mg", 0.3164, 0.3097, 0.8123], ["Mg", 0.6266, 0.1695, 0.7591], ["Mg", 0.8693, 0.8131, 0.4931], ["Mg", 0.6841, 0.2794, 0.5512], ["O", 0.8212, 0.6334, 0.4437], ["Hf", 0.9417, 0.7677, 0.3762], ["Hf", 0.6032, 0.5189, 0.7315], ["O", 0.349, 0.1876, 0.873], ["Mg", 0.3667, 0.5934, 0.289], ["Hf", 0.0098, 0.3291, 0.7802], ["Mg", 0.5039, 0.0012, 0.4651], ["O", 0.5847, 0.9748, 0.6498], ["O", 0.3157, 0.3261, 0.4597], ["O", 0.5578, 0.4157, 0.4056], ["Mg", 0.37, 0.1994, 0.5135], ["O", 0.8333, 0.5592, 0.3378], ["Mg", 0.532, 0.396, 0.6082], ["O", 0.0548, 0.1573, 0.2728], ["Mg", 0.4822, 0.1019, 0.8716], ["O", 0.3114, 0.7395, 0.7506], ["O", 0.7255, 0.5514, 0.6536], ["Mg", 0.0745, 0.3476, 0.4056], ["O", 0.6121, 0.9679, 0.7692], ["Hf", 0.2015, 0.3532, 0.5225], ["Mg", 0.3577, 0.5906, 0.7544], ["Mg", 0.4263, 0.8334, 0.8191], ["Mg", 0.9837, 0.4054, 0.5444], ["O", 0.8278, 0.2543, 0.7198], ["O", 0.2489, 0.52, 0.4379], ["O", 0.4125, 0.753, 0.3501], ["O", 0.0753, 0.2639, 0.5966], ["Hf", 0.8052, 0.4011, 0.6725], ["Hf", 0.4636, 0.0635, 0.6431], ["O", 0.9663, 0.8752, 0.5664], ["O", 0.6551, 0.9952, 0.4215], ["Hf", 0.7958, 0.7448, 0.6152], ["O", 0.5702, 0.6888, 0.7376], ["O", 0.2489, 0.4096, 0.3436], ["O", 0.3324, 0.4342, 0.2379], ["O", 0.6069, 0.2681, 0.6315], ["O", 0.857, 0.3223, 0.6068], ["O", 0.3468, 0.0824, 0.5819], ["O", 0.6145, 0.7471, 0.6321], ["O", 0.4597, 0.774, 0.5558], ["O", 0.6794, 0.377, 0.742], ["O", 0.0369, 0.9112, 0.4417], ["Hf", 0.0489, 0.0193, 0.7226], ["O", 0.6086, 0.0738, 0.5376], ["O", 0.2159, 0.4198, 0.7959], ["O", 0.971, 0.831, 0.6686], ["O", 0.4975, 0.0642, 0.3282], ["Mg", 0.2002, 0.8882, 0.4587], ["Mg", 0.5934, 0.6211, 0.8567], ["O", 0.0925, 0.8755, 0.7658], ["Hf", 0.229, 0.6678, 0.3916], ["O", 0.3415, 0.9498, 0.8288], ["Hf", 0.4078, 0.4836, 0.4048], ["O", 0.8028, 0.6344, 0.7746], ["O", 0.7185, 0.6638, 0.5438], ["O", 0.3329, 0.808, 0.4519], ["Mg", 0.2874, 0.9067, 0.747], ["O", 0.843, 0.9551, 0.7512], ["Hf", 0.6096, 0.8035, 0.3879], ["Hf", 0.2556, 0.2657, 0.2961], ["O", 0.004, 0.4793, 0.3935], ["Mg", 0.6297, 0.4981, 0.3273], ["O", 0.0359, 0.9116, 0.8818], ["O", 0.9961, 0.5657, 0.6872], ["O", 0.7006, 0.9602, 0.3132], ["O", 0.6495, 0.2409, 0.8372], ["Mg", 0.2026, 0.6608, 0.6806], ["O", 0.1239, 0.7695, 0.3845], ["Mg", 0.9562, 0.4829, 0.3134], ["O", 0.3602, 0.4129, 0.5837], ["Hf", 0.1544, 0.9197, 0.6006], ["O", 0.8064, 0.8523, 0.3895], ["O", 0.5593, 0.355, 0.5303], ["O", 0.1646, 0.1011, 0.6524], ["O", 0.0575, 0.2353, 0.7101], ["O", 0.1574, 0.14, 0.521], ["O", 0.5861, 0.9715, 0.8769], ["O", 0.862, 0.2777, 0.3035], ["O", 0.5392, 0.6132, 0.3358], ["O", 0.4321, 0.6624, 0.8476], ["O", 0.4216, 0.7588, 0.2392], ["O", 0.7505, 0.5711, 0.8805], ["Hf", 0.8177, 0.4506, 0.4243], ["O", 0.1695, 0.8118, 0.5373], ["Mg", 0.4063, 0.6102, 0.6038], ["Hf", 0.6664, 0.8835, 0.7021], ["O", 0.1618, 0.5954, 0.2989], ["O", 0.0074, 0.281, 0.4856], ["Mg", 0.8464, 0.0946, 0.4582], ["O", 0.8372, 0.4081, 0.5003], ["O", 0.1866, 0.1369, 0.7786], ["O", 0.3802, 0.0854, 0.4482], ["O", 0.2572, 0.8623, 0.6566], ["Mg", 0.4972, 0.9071, 0.293], ["O", 0.4678, 0.3158, 0.302], ["O", 0.4458, 0.0864, 0.721], ["Mg", 0.6983, 0.1309, 0.3501], ["O", 0.2795, 0.5302, 0.6725], ["O", 0.9471, 0.4599, 0.8109], ["Mg", 0.9121, 0.2035, 0.6524], ["Hf", 0.9083, 0.0143, 0.3234], ["Hf", 0.7626, 0.4456, 0.8231], ["Mg", 0.9872, 0.0642, 0.5686], ["O", 0.9249, 0.177, 0.8343], ["Mg", 0.1422, 0.1158, 0.4343], ["Mg", 0.6286, 0.5281, 0.4858], ["O", 0.7416, 0.822, 0.8591], ["O", 0.434, 0.3872, 0.6857], ["Hf", 0.6462, 0.9301, 0.572], ["Hf", 0.4613, 0.1965, 0.3727], ["Hf", 0.2324, 0.3218, 0.6574], ["O", 0.5456, 0.654, 0.4473], ["Mg", 0.8782, 0.7584, 0.8439], ["O", 0.966, 0.8764, 0.3072], ["O", 0.8086, 0.9659, 0.5193], ["Hf", 0.7591, 0.9901, 0.8258], ["H", 0.4097, 0.4513, 0.2141], ["H", 0.1975, 0.6717, 0.2722], ["H", 0.4546, 0.762, 0.2021], ["H", 0.9102, 0.2498, 0.2771], ["H", 0.007, 0.9653, 0.9041], ["H", 0.3386, 0.5833, 0.854], ["H", 0.5784, 0.917, 0.9096], ["H", 0.3297, 0.2092, 0.9097]]}, "definitions": "The barrier for holes is the channel's valence edge less the insulator's, and that for electrons is the insulator's conduction edge less the channel's. By our own rule, the glass's valence edge passes over one filled level for every 20 anions, which in oxides usually puts it 0.2 to 0.7 eV under the highest, and with nitrogen can put it further. Its conduction edge passes over up to as many empty levels that are spread over fewer than ten atoms.", "run_times": ["r²SCAN and HSE06 on the channel in our DFT code, 2 runs (3 to 12 atoms): 22 to 28 s each on 16 vCPUs (AMD EPYC, Intel Xeon).", "melt, quench and vibrations of the glass with PET-MAD, 6 runs (113 atoms): 3,678 to 3,972 s each on 4 vCPUs (AMD EPYC).", "r²SCAN relaxation of the glass in our DFT code, 6 runs (113 atoms): 161 to 482 s each on 16 vCPUs (AMD EPYC, Intel Xeon).", "levels of the glass in our DFT code, once with HSE06 and twice with dielectric-dependent PBE0, 6 runs (113 atoms): 420 to 601 s each on 16 vCPUs (AMD EPYC).", "melt and quench of the film with PET-MAD, 16 runs (137 atoms): 1,039 to 3,076 s each on 4 vCPUs (AMD EPYC, Intel Xeon).", "relaxation of the sheet on the film with PET-MAD and D3, 16 runs (173 atoms): 368 to 714 s each on 4 vCPUs (AMD EPYC).", "r²SCAN+rVV10 relaxation of the stack in our DFT code, 16 runs (173 atoms): 63 to 278 s each on 16 vCPUs (AMD EPYC, Intel Xeon)."]}